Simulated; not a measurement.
{"material": "Ca₅Au₂ on 3C-SiC(001)", "family": "contacts to silicon carbide", "design": {"semiconductor": "3C-SiC", "face": "(001)", "contact": "Ca5Au2"}, "name": "Ca₅Au₂ on 3C-SiC(001)", "semiconductor": "3C-SiC", "semiconductor_face": "(001)", "contact": "Ca5Au2", "contact_structure": "relaxed from COD 1510371", "contact_space_group": "C2/c", "spin": "none, so any magnetic order is left out", "terminating_element": null, "segregated_element": null, "method": "Periodic cells of alternating semiconductor and contact, each with two interfaces and its own orientation of the contact, which takes the strain. The learned potential PET-MAD chose each cell's endings and arrangement. Our DFT code then relaxed all but the semiconductor's middle in r²SCAN (PAW, 480 eV). A barrier joins r²SCAN's Fermi level to the bulk's HSE06 band edges through the electrostatic potential in that middle, with spin–orbit coupling in the valence edge. It and the interface energy are means of the cell's two interfaces. The interface energy is against the bulk semiconductor and the strained contact, whose strain energy is the learned potential's, at the chemical potentials given, which are in the middle of any range that is left free, and against the pure element for any added atoms. That with no reservoir has each cell at the potentials that favour it least, of those that the two crystals allow. A relaxation has settled once its forces are under 0.12 eV/Å and the next step promises under 0.03 eV, or once they are under 0.35 eV/Å and two steps have gained under 0.03 eV.", "check_against_measurements": {"summary": "This method failed its comparison with measurements on such contacts. Against 8 published barriers of cleanly laid or reacted contacts on bare 6H-SiC, it was 0.39 eV off (root mean square), and 0.18 eV too high on average. Seven more, on oxygen-covered 3C-SiC, were 0.71 eV too low. Over all 15, the difference between two contacts was 0.51 eV off, which is worse than the 0.41 eV of predicting none, and had the right sign in only 12 of 23 pairs that differ by 0.2 eV or more. Most compounds, and interface energies, are unchecked. The calculated gaps are 0.11 to 0.14 eV under the measured ones in Hara's thesis (Kyoto University). So these values are this method's, and aren't known to be a real contact's.", "properties": {}}, "notes": ["with one cell, the barrier is that of the arrangement found, and another search could give a different one", "every interface is clean and at 0 K; the search lets the outer 3 to 4 Å of each crystal mix, which for a reactive metal can take up most or all of the contact, as that may be only 11 Å thick", "the search is short and can miss the lowest arrangement, and the barriers have no image lowering or band bending", "the k-mesh is shifted to leave out the zone's centre, so states at a band's very edge aren't sampled; a negative barrier means that the Fermi level lies in the band, and its size is rough", "VASP supplied the band edges' small steps from the k-mesh to the true extrema, and the spin–orbit shift"], "electron_barrier_eV": 0.55, "hole_barrier_eV": 1.67, "hse06_band_gap_eV": 2.22, "interface_energy_J_per_m2": 1.54, "interface_energy_with_no_reservoir_J_per_m2": 1.89, "values_are": "means over the cells", "cells_without_a_result": 0, "barrier_standard_error_eV": 0.27, "barrier_standard_error_is": "from the 0.27 eV by which such a contact's cells usually scatter", "chemical_potentials_against_the_elements_eV": {"Si": -0.36, "C": -0.36, "Ca": -0.4, "Au": -1.0}, "cells": [{"contact_face": "(001)", "contact_strains_percent": [3.2, -5.1], "area_angstrom2": 56.9, "formula": "C60Au8Ca20Si67", "electron_barrier_eV": 0.55, "hole_barrier_eV": 1.67, "interface_energy_J_per_m2": 1.54, "k_mesh": [4, 4, 1], "largest_force_eV_per_angstrom": 0.05, "relaxation_settled": true, "thickest_mixed_layer_angstrom": 0.0, "contact_atoms": 28, "contact_atoms_over_3.6_angstrom_from_the_semiconductors": 17, "structure_from_the_learned_potential": {"lattice_angstrom": [[3.079, 6.157, 0.0], [-6.157, 6.157, 0.0], [-1.126, -2.258, 39.191]], "species": ["Au", "Ca", "Ca", "Ca", "Ca", "Ca", "Au", "Si", "Si", "Si", "Si", "Si", "Si", "Si", "C", "C", "C", "C", "C", "C", "Si", "Si", "Si", "Si", "Si", "Si", "C", "C", "C", "C", "C", "C", "Si", "Si", "Si", "Si", "Si", "Si", "C", "C", "C", "C", "C", "C", "Si", "Si", "Si", "Si", "Si", "Si", "C", "C", "C", "C", "C", "C", "Si", "Si", "Si", "Si", "Si", "Si", "C", "C", "C", "C", "C", "C", "Si", "Si", "Si", "Si", "Si", "Si", "C", "C", "C", "C", "C", "C", "Si", "Si", "Si", "Si", "Si", "Si", "C", "C", "C", "C", "C", "C", "Si", "Si", "Si", "Si", "Si", "Si", "C", "C", "C", "C", "C", "C", "Si", "Si", "Si", "Si", "Si", "Si", "C", "C", "C", "C", "C", "C", "Si", "Si", "Si", "Si", "Si", "Si", "C", "C", "C", "C", "C", "C", "Si", "Si", "Si", "Si", "Si", "Si", "Ca", "Au", "Ca", "Ca", "Ca", "Ca", "Au", "Au", "Ca", "Ca", "Ca", "Ca", "Au", "Ca", "Ca", "Au", "Ca", "Ca", "Ca", "Ca", "Au"], "cartesian_positions_angstrom": [[0.441, 5.328, -14.821], [-3.414, 9.326, -14.822], [-3.097, 5.198, -13.308], [-0.064, 0.516, -13.342], [-0.287, 7.616, -13.005], [0.098, 3.546, -12.369], [-3.15, 7.915, -12.183], [-2.819, 10.376, -12.026], [1.478, 7.702, -10.441], [-1.805, 4.658, -10.388], [-4.734, 7.669, -10.372], [1.641, 4.659, -10.332], [-1.46, 7.696, -10.318], [-4.366, 4.598, -10.27], [-1.555, 3.09, -9.296], [1.526, 3.084, -9.289], [1.56, 6.181, -9.275], [-4.622, 6.166, -9.248], [-1.557, 6.161, -9.244], [-1.516, 9.219, -9.212], [-0.016, 3.093, -8.198], [-0.001, 6.147, -8.183], [-3.078, 9.239, -8.18], [-6.154, 6.168, -8.164], [-3.082, 6.179, -8.151], [0.015, 9.223, -8.147], [-0.002, 1.555, -7.094], [-0.001, 4.617, -7.093], [-3.085, 10.778, -7.09], [-3.078, 4.623, -7.079], [0.01, 7.68, -7.08], [-3.084, 7.712, -7.075], [1.537, 4.619, -5.993], [-1.542, 10.776, -5.99], [-1.538, 4.621, -5.99], [-4.622, 7.705, -5.989], [-1.535, 1.538, -5.989], [-1.537, 7.697, -5.989], [-1.539, 3.079, -4.903], [-1.539, 6.158, -4.901], [-1.539, 9.236, -4.902], [-4.621, 6.161, -4.904], [1.537, 3.083, -4.901], [1.541, 6.157, -4.902], [3.079, 6.157, -3.81], [0.0, 3.079, -3.81], [0.0, 6.157, -3.81], [0.0, 9.236, -3.81], [-3.079, 6.157, -3.81], [-3.079, 9.236, -3.81], [0.0, 1.539, -2.721], [0.0, 4.618, -2.721], [0.0, 7.696, -2.721], [-3.079, 4.618, -2.721], [-3.079, 7.696, -2.721], [-3.079, 10.775, -2.721], [-1.539, 10.775, -1.633], [-4.618, 7.696, -1.633], [1.539, 4.618, -1.633], [1.539, 7.696, -1.633], [-1.539, 4.618, -1.633], [-1.539, 7.696, -1.633], [-4.618, 6.157, -0.544], [1.539, 3.079, -0.544], [1.539, 6.157, -0.544], [-1.539, 3.079, -0.544], [-1.539, 6.157, -0.544], [-1.539, 9.236, -0.544], [0.0, 9.236, 0.544], [-3.079, 6.157, 0.544], [-3.079, 9.236, 0.544], [3.079, 6.157, 0.544], [0.0, 3.079, 0.544], [0.0, 6.157, 0.544], [-3.079, 4.618, 1.633], [-3.079, 7.696, 1.633], [-3.079, 10.775, 1.633], [0.0, 1.539, 1.633], [0.0, 4.618, 1.633], [0.0, 7.696, 1.633], [1.539, 7.696, 2.721], [-1.539, 4.618, 2.721], [-1.539, 7.696, 2.721], [-1.539, 10.775, 2.721], [-4.618, 7.696, 2.721], [1.539, 4.618, 2.721], [-1.539, 3.079, 3.81], [-1.539, 6.157, 3.81], [-1.539, 9.236, 3.81], [-4.618, 6.157, 3.81], [1.539, 3.079, 3.81], [1.539, 6.157, 3.81], [3.079, 6.155, 4.895], [0.001, 3.077, 4.9], [0.0, 6.155, 4.896], [0.0, 9.233, 4.902], [-3.078, 6.156, 4.896], [-3.079, 9.233, 4.9], [-3.08, 10.776, 5.988], [0.002, 1.532, 5.988], [0.003, 4.621, 5.99], [0.0, 7.688, 5.992], [-3.079, 4.622, 5.991], [-3.081, 7.689, 5.991], [1.543, 7.682, 7.075], [-4.621, 4.626, 7.076], [-1.536, 4.625, 7.076], [-1.542, 7.685, 7.078], [1.541, 4.619, 7.079], [-4.618, 7.684, 7.081], [-1.535, 3.072, 8.14], [-1.542, 9.239, 8.146], [1.537, 3.072, 8.159], [1.55, 6.149, 8.19], [-1.538, 6.154, 8.194], [-4.626, 6.155, 8.198], [-3.075, 3.081, 9.208], [-0.006, 3.062, 9.23], [-3.078, 9.237, 9.231], [0.015, 6.155, 9.282], [-3.086, 6.148, 9.29], [3.076, 6.151, 9.305], [0.022, 7.724, 10.315], [-0.008, 4.59, 10.316], [-3.074, 7.708, 10.326], [-3.087, 4.59, 10.341], [-0.02, 1.536, 10.384], [-3.066, 10.762, 10.383], [-1.511, 7.959, 11.341], [-1.545, 4.35, 11.382], [1.51, 4.273, 11.393], [-4.605, 7.988, 11.416], [-1.502, 10.438, 11.474], [-1.583, 1.884, 11.483], [3.012, 6.144, 12.998], [-1.298, 6.198, 13.041], [-2.932, 8.664, 13.809], [-0.027, 3.627, 14.014], [-3.35, 4.962, 14.578], [0.322, 7.143, 15.281], [-3.607, 10.982, 15.63], [-1.778, 3.426, 16.719], [-5.514, 7.321, 16.793], [-1.936, 9.372, 17.549], [0.84, 4.554, 18.083], [-2.443, 5.822, 18.561], [-4.242, 8.185, 19.36], [-1.86, 2.156, 19.415], [-5.603, 5.79, 20.606], [-0.218, 5.925, 20.607], [-2.02, 8.227, 21.424], [0.915, 3.463, 21.836], [-2.473, 4.616, 22.53], [1.023, 6.842, 23.189], [-2.598, 10.587, 23.269]]}, "structure_relaxed_in_r2scan": {"lattice_angstrom": [[3.079, 6.157, 0.0], [-6.157, 6.157, 0.0], [-1.106, -2.351, 39.239]], "species": ["Au", "Ca", "Ca", "Ca", "Ca", "Ca", "Au", "Si", "Si", "Si", "Si", "Si", "Si", "Si", "C", "C", "C", "C", "C", "C", "Si", "Si", "Si", "Si", "Si", "Si", "C", "C", "C", "C", "C", "C", "Si", "Si", "Si", "Si", "Si", "Si", "C", "C", "C", "C", "C", "C", "Si", "Si", "Si", "Si", "Si", "Si", "C", "C", "C", "C", "C", "C", "Si", "Si", "Si", "Si", "Si", "Si", "C", "C", "C", "C", "C", "C", "Si", "Si", "Si", "Si", "Si", "Si", "C", "C", "C", "C", "C", "C", "Si", "Si", "Si", "Si", "Si", "Si", "C", "C", "C", "C", "C", "C", "Si", "Si", "Si", "Si", "Si", "Si", "C", "C", "C", "C", "C", "C", "Si", "Si", "Si", "Si", "Si", "Si", "C", "C", "C", "C", "C", "C", "Si", "Si", "Si", "Si", "Si", "Si", "C", "C", "C", "C", "C", "C", "Si", "Si", "Si", "Si", "Si", "Si", "Ca", "Au", "Ca", "Ca", "Ca", "Ca", "Au", "Au", "Ca", "Ca", "Ca", "Ca", "Au", "Ca", "Ca", "Au", "Ca", "Ca", "Ca", "Ca", "Au"], "cartesian_positions_angstrom": [[0.487, 5.352, -14.912], [-3.384, 9.405, -14.846], [-3.143, 5.104, -13.12], [0.021, 0.584, -13.408], [-0.318, 7.511, -12.993], [0.153, 3.572, -12.436], [-3.184, 7.941, -12.203], [-2.928, 10.437, -12.032], [1.485, 7.71, -10.414], [-1.676, 4.654, -10.388], [-4.797, 7.665, -10.382], [1.581, 4.652, -10.297], [-1.408, 7.686, -10.333], [-4.442, 4.596, -10.303], [-1.547, 3.089, -9.278], [1.527, 3.057, -9.267], [1.551, 6.185, -9.25], [-4.625, 6.162, -9.258], [-1.546, 6.165, -9.242], [-1.52, 9.213, -9.229], [-0.016, 3.081, -8.179], [-0.002, 6.152, -8.166], [-3.076, 9.22, -8.177], [-6.156, 6.162, -8.158], [-3.078, 6.179, -8.161], [0.016, 9.227, -8.154], [0.001, 1.544, -7.076], [0.0, 4.615, -7.079], [-3.083, 10.768, -7.088], [-3.079, 4.624, -7.08], [0.007, 7.689, -7.07], [-3.081, 7.702, -7.067], [1.539, 4.614, -5.99], [-1.541, 10.773, -5.992], [-1.54, 4.62, -5.989], [-4.62, 7.701, -5.985], [-1.535, 1.536, -5.984], [-1.537, 7.697, -5.985], [-1.54, 3.079, -4.899], [-1.538, 6.157, -4.898], [-1.539, 9.236, -4.899], [-4.62, 6.156, -4.901], [1.539, 3.08, -4.896], [1.541, 6.154, -4.898], [3.079, 6.157, -3.81], [0.0, 3.079, -3.81], [0.0, 6.157, -3.81], [0.0, 9.236, -3.81], [-3.079, 6.157, -3.81], [-3.079, 9.236, -3.81], [0.0, 1.539, -2.721], [0.0, 4.618, -2.721], [0.0, 7.696, -2.721], [-3.079, 4.618, -2.721], [-3.079, 7.696, -2.721], [-3.079, 10.775, -2.721], [-1.539, 10.775, -1.633], [-4.618, 7.696, -1.633], [1.539, 4.618, -1.633], [1.539, 7.696, -1.633], [-1.539, 4.618, -1.633], [-1.539, 7.696, -1.633], [-4.618, 6.157, -0.544], [1.539, 3.079, -0.544], [1.539, 6.157, -0.544], [-1.539, 3.079, -0.544], [-1.539, 6.157, -0.544], [-1.539, 9.236, -0.544], [0.0, 9.236, 0.544], [-3.079, 6.157, 0.544], [-3.079, 9.236, 0.544], [3.079, 6.157, 0.544], [0.0, 3.079, 0.544], [0.0, 6.157, 0.544], [-3.079, 4.618, 1.633], [-3.079, 7.696, 1.633], [-3.079, 10.775, 1.633], [0.0, 1.539, 1.633], [0.0, 4.618, 1.633], [0.0, 7.696, 1.633], [1.539, 7.696, 2.721], [-1.539, 4.618, 2.721], [-1.539, 7.696, 2.721], [-1.539, 10.775, 2.721], [-4.618, 7.696, 2.721], [1.539, 4.618, 2.721], [-1.539, 3.079, 3.81], [-1.539, 6.157, 3.81], [-1.539, 9.236, 3.81], [-4.618, 6.157, 3.81], [1.539, 3.079, 3.81], [1.539, 6.157, 3.81], [3.079, 6.157, 4.896], [0.001, 3.079, 4.902], [0.0, 6.158, 4.896], [0.0, 9.236, 4.904], [-3.078, 6.158, 4.896], [-3.079, 9.235, 4.902], [-3.078, 10.78, 5.988], [0.004, 1.534, 5.988], [0.004, 4.625, 5.988], [-0.0, 7.69, 5.991], [-3.078, 4.626, 5.991], [-3.079, 7.69, 5.991], [1.544, 7.685, 7.073], [-4.62, 4.632, 7.077], [-1.533, 4.631, 7.076], [-1.541, 7.688, 7.08], [1.541, 4.626, 7.079], [-4.616, 7.688, 7.082], [-1.533, 3.076, 8.132], [-1.542, 9.243, 8.143], [1.542, 3.079, 8.154], [1.549, 6.155, 8.188], [-1.537, 6.16, 8.196], [-4.625, 6.159, 8.196], [-3.07, 3.085, 9.201], [-0.005, 3.067, 9.224], [-3.074, 9.249, 9.237], [0.018, 6.166, 9.287], [-3.086, 6.152, 9.292], [3.075, 6.157, 9.308], [0.032, 7.735, 10.322], [-0.003, 4.599, 10.31], [-3.074, 7.713, 10.327], [-3.086, 4.59, 10.331], [-0.025, 1.552, 10.376], [-3.064, 10.765, 10.39], [-1.503, 7.964, 11.344], [-1.542, 4.374, 11.371], [1.505, 4.288, 11.399], [-4.614, 7.987, 11.4], [-1.496, 10.433, 11.481], [-1.573, 1.913, 11.492], [3.008, 6.136, 12.962], [-1.424, 6.193, 13.042], [-2.97, 8.716, 13.759], [-0.096, 3.56, 13.932], [-3.434, 4.936, 14.596], [0.287, 7.082, 15.228], [-3.609, 10.98, 15.598], [-1.821, 3.388, 16.702], [-5.553, 7.332, 16.788], [-1.962, 9.364, 17.512], [0.825, 4.56, 18.055], [-2.454, 5.837, 18.49], [-4.243, 8.189, 19.323], [-1.867, 2.149, 19.412], [-5.578, 5.819, 20.634], [-0.268, 5.915, 20.593], [-2.041, 8.194, 21.415], [0.943, 3.484, 21.805], [-2.482, 4.537, 22.559], [1.014, 6.812, 23.172], [-2.55, 10.579, 23.251]]}}], "notes_on_the_results": {"notes": ["the search could add or remove atoms at the chemical potentials given, as if from a reservoir, and the interface energy includes what that gained; had the two crystals been their only source, with pure elements left over, the same cells would give 1.89 J/m², or less if those elements reacted in turn"]}, "run_times": ["structure search with the learned potential PET-MAD (155 atoms): 594 s on 16 vCPUs (Intel Xeon).", "r²SCAN relaxation in our DFT code (155 atoms): 170 s on 16 vCPUs (Intel Xeon).", "r²SCAN single point in our DFT code (155 atoms): 694 s on 16 vCPUs (AMD EPYC)."]}